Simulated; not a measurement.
{"formula": "Nb5Mo4", "space_group": "I4/mmm", "property": "orbital make-up of the electronic states", "method": {"name": "r²SCAN, with Löwdin's projections of the states", "program": "our DFT code", "known_error": "In our tests on 61 crystals, our DFT code and VASP agreed within 0.05 eV on a centre and 1 point on a share nine times in ten, but another choice of orbitals often changes a share by 10 to 60% of itself, and typically moves a centre by 0.1 eV, or by 0.3 for an early metal's d and 0.7 for a metal's p."}, "notes": ["Our DFT code projects the states on free atoms' orbitals, made orthogonal by Löwdin's method, and our own script averages over energy, so counts and shares are approximate.", "A shell's centre is the mean energy of the middle 80% of its filled states, over all its element's atoms, and its marks are the means around their 10% and 90% points. Its count includes its share of the bonds, so a formally empty shell has one too.", "Energies are from the Fermi level, and states are counted down to −17 eV. A shell may have gaps between its marks, so its centre is a mean and needn't be a level. Weight in a distant band can pull a mark far out, and the centre too.", "Densities of states are of both spins, and are converged to about 5%, except beside narrow peaks and in dips. Those at the Fermi level are averaged over about 0.1 eV, so beside a steep edge they take in its tail.", "The rest of the states lies in shells that aren't named, such as most elements' outer s, or in no orbital, as between the atoms. Most metals' empty p shells aren't projected on, so their neighbours' counts and shares take in part of that weight."], "structure": {"cell": {"a": 9.703, "c": 3.214}, "sites": [["Nb", "2a", 0, 0, 0], ["Nb", "8i", 0.3267, 0, 0], ["Mo", "8h", 0.3316, 0.3316, 0]], "relaxed_in": "r²SCAN", "starting_structure": "a calculated one from the Alexandria database"}, "values": {"filled_shells": {"Nb 4d": {"electrons_per_atom": 4.2, "centre_eV": -1.99, "lower_mark_eV": -3.7, "upper_mark_eV": -0.5}, "Mo 4d": {"electrons_per_atom": 5.2, "centre_eV": -2.1, "lower_mark_eV": -3.8, "upper_mark_eV": -0.6}}, "states_at_the_fermi_level_per_eV_per_atom": 0.62, "mean_states_per_eV_per_atom_in_ranges_from_the_fermi_level": {"−1.5 to 0 eV": 1.22, "−0.3 to 0 eV": 0.79, "0 to 0.3 eV": 0.51, "0 to 1.5 eV": 0.52}, "shares_at_the_fermi_level_percent": {"Nb 4d": 52, "Mo 4d": 29, "the rest": 19}, "states_at_the_fermi_level_per_eV_per_atom_of_its_element": {"Nb 4d": 0.58, "Mo 4d": 0.41}}, "ground_state": {"method": "r²SCAN", "program": "our DFT code", "energy_above_hull_meV_per_atom": 14, "magnetic_order": "none"}, "notes_on_the_results": {"notes": ["Within 1.5 eV of the Fermi level the density of states, per eV and atom and averaged over about 0.1 eV, is highest (1.61) at −0.70 eV. It stays above half of that from −2.43 to −0.18 eV, which reaches beyond those 1.5 eV. Within 1.5 eV of the Fermi level it is lowest (0.44) at +0.35 eV.", "The remaining notes are on the crystal's structure and ground state.", "The crystal lies 14 meV per atom above another structure of this formula, one built by analogy with a form of Nb₂W₃Mo₄, in space group P-3m1."]}, "run_times": {"this_property": ["Our DFT code, r²SCAN single point with density of states (9 atoms, 12×12×12 k-mesh, 21×21×21 k-mesh for the density of states): 58 s on 16 vCPUs (AMD EPYC)."]}}